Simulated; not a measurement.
{"formula": "LiUZrS4", "space_group": "Imma", "property": "magnetic ground state among collinear orders", "method": {"name": "r²SCAN", "program": "dft", "known_error": "On compounds of Ce, Yb and the actinides in our tests, it told rightly whether a magnet has a net moment or is an antiferromagnet in 29 of 41, and gave moments to 30 of 43 that have no magnetic order. Its competing phases and elements may have used any of our builds. Put on one zero, their energies agreed within 0.13 meV per atom in nine of ten, but about one magnetic run in fifty ended in another state."}, "notes": ["The moments are spins alone, and a site's is that within a sphere whose radius is about 0.4 of its atom's shortest bond.", "A label such as S2 counts that element's sites, in the structure's order.", "The values with spin–orbit coupling rest on a further run, with no atom moved and the spins started along c. All the others leave it out. A small change in an actinide's spin doesn't show that the coupling matters little.", "The polarisation is averaged over about 0.1 eV.", "A partly filled 5f shell has several states in r²SCAN, and a calculation can end in one that is up to 0.1 eV per atom above the lowest, with another gap and another ranking of the magnetic orders.", "The moments on uranium are the spins alone, without the orbital moment, which opposes the spin and is usually as large or larger. The real moments on uranium, and their order, may be quite different, or they may vanish.", "r²SCAN can give a metal moments that are too large, or that the real one lacks, and can choose the wrong order."], "caution": "Some of these results are doubtful; see the notes after them.", "structure": {"cell": {"a": 7.51, "b": 8.074, "c": 10.951}, "sites": [["Li", "4e", 0, 0.25, 0.6292], ["U", "4a", 0, 0, 0], ["Zr", "4c", 0.25, 0.25, 0.25], ["S", "8h", 0, 0.0262, 0.2508], ["S", "8i", 0.2465, 0.25, 0.0135]], "relaxed_in": "r²SCAN", "starting_structure": "a calculated one from the Alexandria database"}, "values": {"magnetic_order": "ferromagnetic", "kind_of_order_is_decided_in_this_method": false, "net_moment_μB_per_formula_unit": 2.95, "magnetisation_T": 0.21, "site_moments_μB": {"U": 2.27, "Zr": 0.21, "S2": -0.04}, "spin_polarisation_at_fermi_level_percent": 70, "with_spin_orbit": {"sizes_of_spin_moments_μB": {"U": 2.12, "Zr": 0.19}, "net_spin_moment_μB_per_formula_unit": 2.76}, "without_it_on_the_same_k_points": {"sizes_of_spin_moments_μB": {"U": 2.27, "Zr": 0.18}, "net_spin_moment_μB_per_formula_unit": 2.88}, "list_of_orders": [{"order": "spins opposed in none of the U–U pairs at 4.03 Å, half at 6.64 Å and all at 7.50 Å", "energy_meV_per_magnetic_atom": -1.7}, {"order": "parallel spins", "energy_meV_per_magnetic_atom": 0}, {"order": "spins opposed in none of the U–U pairs at 4.03 Å, half at 6.64 Å and none at 7.50 Å", "energy_meV_per_magnetic_atom": 13.5}, {"order": "spins opposed in half of the U–U pairs at 4.03 Å, half at 6.64 Å and none at 7.50 Å", "energy_meV_per_magnetic_atom": 20}, {"order": "spins opposed in all of the U–U pairs at 4.03 Å, half at 6.64 Å and all at 7.50 Å", "energy_meV_per_magnetic_atom": 41}]}, "ground_state": {"method": "r²SCAN", "program": "dft", "energy_above_hull_meV_per_atom": 39}, "notes_on_the_results": {"notes": ["Opposed spins lay about as low or lower in the rougher runs, and that order may not have been relaxed in the structure by which parallel spins then gained, so the kind of order isn't decided.", "By their coarse meshes of k-points, the list's energies can be several meV off.", "This is the lowest state found from ten collinear starts. The list's distances and energies, per U, are from rougher runs with fewer k-points, on the structure to which parallel spins first relaxed. With the two compared states relaxed and with the full k-points, the best other state lies 6.7 meV per U higher. The list leaves out further states, from +24 up.", "Parallel spins gain 14.0 meV per U by a distortion that changes the crystal's symmetry, to which an opposed order led, and the comparison allows for that. Much of that gain may come from another filling of the f orbitals, and not from the atoms' moves.", "It isn't a half-metal: the minority spin has a gap of 2.14 eV, but the Fermi level lies 0.17 eV above it. r²SCAN puts the filled 5f levels of uranium too high and the empty ones too low, which can close a gap, and then makes its magnetic order and spin polarisation unreliable."]}}